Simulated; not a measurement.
{"formula": "Ta2NbFe9", "space_group": "R-3m", "property": "electric field gradients and quadrupole couplings", "method": {"name": "r²SCAN", "program": "dft", "known_error": "In our tests on 74 crystals, none a known magnet or with a U, 83 quadrupole couplings lay typically 10% from the measured ones, but small ones can be far off, and in four salts with nearly degenerate d orbitals Fe's Mössbauer splittings were mostly 1.6 to 3 times too large."}, "notes": ["The gradients are for atoms at rest. Vzz is the tensor's principal value of largest size. A coupling is the size of eQVzz/h, for the isotope's tabulated quadrupole moment Q (Stone, IAEA, INDC(NDS)-0833, 2021). A site's number counts its element's sites in the structure's order.", "Spin–orbit coupling is left out, which can move the gradients at and beside Ta. In our tests it moved some heavy elements' by next to nothing, and Bi's in Bi₂Se₃ by over half.", "At Ta, Fe1, Fe2 and Fe3, a coarser mesh of k-points may change the gradient by up to a quarter, or by 0.04 × 10²¹ V/m² where it is small.", "The gradients are those of the magnetic state, whose order, uneven filling of the orbitals or slight distortion can give a site a gradient or an asymmetry that the structure's symmetry forbids. Where it makes a site's atoms differ, the largest is given. An NQR line leaves out the hyperfine field of that order, which would split it.", "The remaining notes are on the crystal's structure and ground state.", "r²SCAN puts the magnetic metals Cr, Fe and Co too low in energy beside many of their compounds, so one that has been made can seem unstable, most of all where that element is among its competing phases.", "r²SCAN can give a metal moments that are too large, or that the real one lacks, and can choose the wrong order."], "caution": "Some of these results are doubtful; see the notes after them.", "values": {"sites": {"Ta": {"Vzz_1e21_V_per_m2": 7.72, "asymmetry": 0.0, "isotope": "181Ta", "quadrupole_coupling_size_MHz": 592, "highest_NQR_line_MHz": 127}, "Nb": {"Vzz_1e21_V_per_m2": 7.42, "asymmetry": 0.0, "Vzz_axis": "along c", "isotope": "93Nb", "quadrupole_coupling_size_MHz": 57.4, "highest_NQR_line_MHz": 9.57}, "Fe1": {"Vzz_1e21_V_per_m2": -5.9, "asymmetry": 0.0}, "Fe2": {"Vzz_1e21_V_per_m2": -5.95, "asymmetry": 0.0}, "Fe3": {"Vzz_1e21_V_per_m2": -4.66, "asymmetry": 0.87}}}, "structure": {"cell": {"a": 4.806, "c": 23.65}, "sites": [["Ta", "6c", 0, 0, 0.142], ["Nb", "3a", 0, 0, 0], ["Fe", "3b", 0, 0, 0.5], ["Fe", "6c", 0, 0, 0.3329], ["Fe", "18h", 0.1649, 0.8351, 0.248]], "relaxed_in": "r²SCAN", "starting_structure": "a calculated one from the Alexandria database"}, "ground_state": {"method": "r²SCAN", "program": "dft", "energy_above_hull_meV_per_atom": 85, "magnetic_order": "ferrimagnetic"}, "notes_on_the_results": {"notes": ["By Löwdin's projections, Nb's d orbitals hold 4.32 electrons, and dxy + dx²−y² − (dxz + dyz)/2 − dz² is +0.17, with z along the axis of Vzz. These counts move charge from anions to cations, so they compare only between sites with like neighbours, and to about 0.03 electron. A positive imbalance makes Vzz more positive, but uneven p orbitals, which aren't counted, often outweigh it.", "Where the asymmetry is near 1, Vzz's sign and axis say little."]}, "run_times": {"this_property": ["r²SCAN single point with electric field gradients, 2 runs (12 atoms, spin-polarised): 25 s (500 k-points) and 58 s (1,323 k-points) on 16 vCPUs (AMD EPYC).", "r²SCAN single point (12 atoms, 784 k-points, spin-polarised): 48 s on 16 vCPUs (AMD EPYC).", "Together these used 35 vCPU-minutes."]}}